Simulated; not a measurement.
{"formula": "SrY2Si3O10", "space_group": "P-1", "property": "doping limits", "method": {"name": "r²SCAN supercells of the charged native defects, at one k-point, corrected for their size, and set against HSE06's band edges", "program": "VASP 6.6.1, with our DFT code for the band edges and the permittivity, and pydefect 0.10.1 for the correction", "known_error": "Where two crystals' limits differed by 0.75 eV or more, the one with the lower value had reached the higher measured carrier density in 26 of 26 p-type pairs, mostly against three oxides, and 36 of 47 n-type ones, and in wide gaps the limits can be too hopeful by 0.7 eV or more."}, "notes": ["The limits are from vacancies of Sr, Y, Si and O; the vacancy of a whole Si₃O₁₀ ion; interstitial Sr, Y, Si and O; the antisites O on Sr, O on Y, O on Si, Sr on O, Y on O, Y on Sr, Si on O, Si on Sr, Si on Y, Sr on Y and Y on Si. Of the sites of O, only three were calculated. Net charges are in brackets, with any spin. With its electrons paired, each is taken at its usual charges, or, if it has none, at growing charges of both signs, up to one that is too great for it, and beyond 4 only as far as its ions' full charges lead. Unpaired electrons are tried where one of those states has a level for them. A listed state needn't be the defect's stable one anywhere in the gap, and at a high charge may include carriers that the host traps beside it. No molecular ion was calculated as an interstitial. The supercell has 64 atoms, and its images lie 9.5 Å apart. There, at one mean-value k-point, away from Γ, VASP relaxed 192 defect structures with PBEsol, and then, with r²SCAN, each defect's best at each charge that it held. A relaxation stops, often at its first step in the second functional, once it is predicted to gain under 4 meV more in the first or 8 meV in the second, and that gain is counted. One that runs out of steps may have up to 50 meV left. The size correction (after Kumagai and Oba) uses a static permittivity of 8.7 to 11.2 by axis.", "A limit is the Fermi level at which the first of these native defects costs nothing, and says nothing of whether a dopant dissolves or is shallow.", "The remaining notes are on the crystal's structure and ground state.", "The gap in r²SCAN is typically 20 to 30% too narrow, by our tests."], "caution": "Some of these results are doubtful; see the notes after them.", "values": {"host_band_gap_eV": 6.82, "p_type_limit_above_valence_band_eV": 2.01, "n_type_limit_below_conduction_band_eV": 1.7, "growth_for_these_limits": "the best for each doping"}, "structure": {"cell": {"a": 6.763, "b": 6.901, "c": 9.281, "alpha": 72.31, "beta": 86.39, "gamma": 88.05}, "sites": [["Sr", "2i", 0.0977, 0.4057, 0.3179], ["Y", "2i", 0.3406, 0.237, 0.6903], ["Y", "2i", 0.3609, 0.7458, 0.9927], ["Si", "2i", 0.1651, 0.8583, 0.3319], ["Si", "2i", 0.1726, 0.2272, 0.0412], ["Si", "2i", 0.3791, 0.755, 0.6273], ["O", "2i", 0.0303, 0.2781, 0.618], ["O", "2i", 0.0329, 0.7088, 0.0371], ["O", "2i", 0.1153, 0.0855, 0.2195], ["O", "2i", 0.2397, 0.8859, 0.4883], ["O", "2i", 0.2698, 0.5445, 0.7169], ["O", "2i", 0.3184, 0.3994, 0.0656], ["O", "2i", 0.3226, 0.1029, 0.9546], ["O", "2i", 0.3308, 0.7427, 0.2506], ["O", "2i", 0.3862, 0.8945, 0.7404], ["O", "2i", 0.4116, 0.2929, 0.4482]], "relaxed_in": "r²SCAN", "starting_structure": "a measured one from the Crystallography Open Database"}, "ground_state": {"method": "r²SCAN", "program": "our DFT code", "energy_above_hull_meV_per_atom": 0, "magnetic_order": "none"}, "notes_on_the_results": {"notes": ["Aligned by the mean electrostatic potential, HSE06's valence-band top lies 0.81 eV below r²SCAN's, and its conduction-band bottom 0.26 eV above r²SCAN's, whose gap is 5.74 eV with the supercell's settings. The chemical potentials are bounded by the crystal's competing phases, calculated in our DFT code with r²SCAN at 0 K, and by O₂ at 1000 K and 1 bar, with free energies from CODATA and the NIST-JANAF tables. Any lower form of its own formula is ignored.", "p-type limit: 2.01 eV, counted from the valence-band top into the gap. With the Fermi level there, Y on Sr (+) costs nothing. This is in the growth that favours p-type doping most, with chemical potentials, counted from the elements at 0 K, of −5.93 eV for Sr, −8.34 eV for Y, −7.13 eV for Si and −1.10 eV for O, in equilibrium with O₂ gas at 1000 K and 1 bar, solid SrSiO₃ from the Materials Project and solid SrY₄Si₃O₁₃ (structure by analogy).", "In that growth, with the Fermi level at the valence-band top, the formation energies, in the order in which the donors would pin it, are −2.01 eV for Y on Sr (+), −1.70 eV for the O vacancy (2+), −3.32 eV for Sr on O (4+), −2.22 eV for Y on O (5+), −0.81 eV for interstitial Y (3+), −0.98 eV for interstitial Si (4+), −0.32 eV for Si on Sr (3+, spin 1/2), 0.02 eV for Sr on O (3+, spin 1/2), 0.07 eV for Y on O (4+, spin 1/2), 0.08 eV for Si on Sr (2+), 0.11 eV for interstitial Sr (2+), 1.98 eV for Si on O (4+), 1.74 eV for interstitial Si (3+, spin 1/2), 0.61 eV for Si on Y (+), 4.81 eV for O on Si (4+), 3.76 eV for Y on O (3+), 4.26 eV for Si on O (3+, spin 1/2), 4.80 eV for O on Si (3+, spin 1/2), 3.77 eV for interstitial Y (2+, spin 1/2), 4.78 eV for O on Si (2+, spin 1), 4.80 eV for Sr on O (2+), 6.77 eV for Si on O (2+), 3.51 eV for the O vacancy (+, spin 1/2), 7.62 eV for Y on O (2+, spin 1/2), 4.15 eV for Si on Sr (+, spin 1/2), 5.60 eV for interstitial Sr (+, spin 1/2), 5.96 eV for O on Si (+, spin 1/2), 6.59 eV for O on Sr (+, spin 1/2), 9.72 eV for Sr on O (+, spin 1/2), 9.79 eV for O on Y (+), 11.00 eV for Si on O (+, spin 1/2) and 11.77 eV for Y on O (+). Where a defect costs more at a greater charge, by these energies it never takes that charge with the Fermi level in the gap. For the Si₃O₁₀ vacancy (8+), Sr on O (5+), Y on O (6+), a lower form of Si on O (4+) and Si on O (6+) there is only a rough estimate from PBEsol, by which each would pin the Fermi level later. Y on Sr (+) has 8 O at 2.27 to 2.68 Å, where Sr had 8 O at 2.49 to 2.85 Å.", "n-type limit: 1.70 eV, counted from the conduction-band bottom into the gap. With the Fermi level there, Sr on Y (−) costs nothing. This is in the growth that favours n-type doping most, with chemical potentials, counted from the elements at 0 K, of −2.51 eV for Sr, −3.03 eV for Y, 0.00 eV for Si and −4.64 eV for O, in equilibrium with elemental Si, solid Y₂Si₂O₇ from the Materials Project and solid SrY₄Si₃O₁₃ (structure by analogy). The limit depends on how stable solid SrY₄Si₃O₁₃ really is, for which only a predicted structure was used.", "In that growth, with the Fermi level at the conduction-band bottom, the formation energies, in the order in which the acceptors would pin it, are −1.70 eV for Sr on Y (−), −2.44 eV for the Sr vacancy (2−), −3.02 eV for the Y vacancy (3−), −1.55 eV for interstitial O (2−), −2.71 eV for O on Sr (4−), −3.29 eV for O on Y (5−), −2.42 eV for the Si vacancy (4−), −1.73 eV for O on Si (6−), −0.08 eV for O on Y (4−, spin 1/2), 0.17 eV for O on Sr (3−, spin 1/2), 0.34 eV for O on Si (5−, spin 1/2), 0.15 eV for Si on O (2−), 0.85 eV for Si on O (4−), 0.80 eV for Si on O (3−, spin 1/2), 0.29 eV for Y on Si (−), 1.22 eV for the Si vacancy (3−, spin 1/2), 2.10 eV for O on Si (4−), 2.97 eV for O on Y (3−), 2.61 eV for the Y vacancy (2−, spin 1/2), 3.03 eV for O on Sr (2−), 5.72 eV for O on Si (3−, spin 1/2), 7.71 eV for Y on O (4−, spin 1/2), 1.99 eV for Si on O (−, spin 1/2), 7.17 eV for Y on O (3−), 2.50 eV for interstitial O (−, spin 1/2), 9.08 eV for Sr on O (3−, spin 1/2), 7.02 eV for O on Y (2−, spin 1/2), 7.14 eV for Y on O (2−, spin 1/2), 3.74 eV for the Sr vacancy (−, spin 1/2), 8.90 eV for Sr on O (2−), 9.08 eV for O on Si (2−), 7.50 eV for Y on O (−), 8.01 eV for O on Sr (−, spin 1/2), 9.01 eV for Sr on O (−, spin 1/2), 11.24 eV for O on Y (−) and 12.83 eV for O on Si (−, spin 1/2). Where a defect costs more at a greater charge, by these energies it never takes that charge with the Fermi level in the gap. For a lower form of O on Si (6−), a lower form of Sr on O (2−), Sr on O (4−) and a lower form of Y on O (3−) there is only a rough estimate from PBEsol, by which each would pin the Fermi level later. Sr on Y (−) has 7 O at 2.41 to 2.72 Å, where Y had 7 O at 2.24 to 2.55 Å.", "HSE06 often falls short in a gap this wide. DD-RSH-CAM, a hybrid whose exact exchange follows the crystal's screening in r²SCAN, puts the band edges 8.9 eV apart, by our DFT code and without spin–orbit coupling. In oxides that is often 0.5 eV or more too wide. With its edges in place of HSE06's, the same defects would give a p-type limit of 3.47 eV and an n-type limit of 2.28 eV. In our tests on four oxides and nitrides, published n-type limits lay within about 0.2 eV of DD-RSH-CAM's, and three p-type ones between the two hybrids'.", "O on Sr (2+), O on Y (3+) and O on Y (2+) are left out, since each doesn't hold that charge here, and takes electrons from the valence band or from distant atoms. Whether a defect holds a charge was tested only in PBEsol or r²SCAN, so a state that is left out might be held with the Fermi level between r²SCAN's band edge and HSE06's. A hole or an electron in a wide orbital that is made of a band's own states is taken to move with that band's edge from r²SCAN to HSE06. The formation energies above include that change, which is 0.81 eV for O on Sr (+, spin 1/2), 1.63 eV for O on Y (+), 0.81 eV for the Sr vacancy (−, spin 1/2) and 0.81 eV for the Y vacancy (2−, spin 1/2)."]}, "run_times": {"this_property": ["Our DFT code, r²SCAN single point (32 atoms, 24 k-points): 6 s on 16 vCPUs (AMD EPYC).", "Our DFT code, HSE06 single point with band energies (32 atoms, 18 k-points, bands at 1 k-point): 2.8 min on 16 vCPUs (AMD EPYC).", "Our DFT code, r²SCAN single point with band energies (32 atoms, 54 k-points, bands at 4 k-points): 13 s on 16 vCPUs (Intel Xeon).", "Our DFT code, r²SCAN DFPT Γ-point phonons, permittivity and Born charges with their ground state (32 atoms, 24 k-points, further k-points of its own for the field's response): 86 s on 16 vCPUs (AMD EPYC).", "pydefect, finite-size charge corrections, 262 runs: 2 to 4 s each on 4 vCPUs, summing to 9.8 min.", "Our DFT code, r²SCAN DFPT permittivity and Born charges with their ground state (32 atoms, 24 k-points, further k-points of its own for the field's response): 33 s on 16 vCPUs (AMD EPYC).", "Our DFT code, RPA@r²SCAN dielectric matrix at one q-point with its ground state (32 atoms, 2 k-points, 1,718 empty bands, 150 eV screening cutoff): 70 s on 16 vCPUs (AMD EPYC).", "Our DFT code, DD-RSH-CAM single point (32 atoms, 18 k-points): 2.8 min on 16 vCPUs (AMD EPYC).", "Our DFT code, DD-RSH-CAM's screened stand-in single point with band energies (32 atoms, 18 k-points, bands at 1 k-point): 3.4 min on 16 vCPUs (AMD EPYC).", "Its runs, timed or not, include those on the perfect crystal, and any on an element, but not those behind its hull of competing phases."]}}